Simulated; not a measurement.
{"formula": "Ir3Te2Se6", "space_group": "R-3", "property": "Mössbauer parameters", "of": {"nucleus": "193Ir"}, "method": {"name": "r²SCAN", "program": "dft", "known_error": "These runs use's own PAW data, which differ from the ground state's."}, "notes": ["Spin–orbit coupling is left out, which can move the gradients at and beside Ir and Te. In our tests it moved some heavy elements' by next to nothing, and Bi's in Bi₂Se₃ by over half."], "structure": {"cell": {"a": 8.954, "c": 10.286}, "sites": [["Ir", "9d", 0.5, 0, 0.5], ["Te", "6c", 0, 0, 0.1347], ["Se", "18f", 0.0106, 0.2659, 0.3741]], "relaxed_in": "r²SCAN", "starting_structure": "a calculated one, made by putting other elements into a structure from the Materials Project or the Crystallography Open Database and relaxing it with the learned potential PET-OMat"}, "values": {"sites": {"Ir": {"isomer_shift_mm_per_s": -0.85, "quadrupole_splitting_mm_per_s": -0.99, "Vzz_1e21_V_per_m2": -5.84, "asymmetry": 0.78, "Vzz_axis": "at 72° to its shortest bond (to Se)"}}}, "ground_state": {"method": "r²SCAN", "program": "dft", "energy_above_hull_meV_per_atom": 42, "magnetic_order": "none"}, "notes_on_the_results": {"notes": ["The parameters are for atoms at rest. Velocities are for the γ ray of 73 keV. The splitting has the sign of eQVzz, for the ground level's tabulated quadrupole moment Q of +751 mb (Stone, IAEA, INDC(NDS)-0833, 2021).", "At Ir, a coarser mesh of k-points changes the quadrupole splitting by 0.05 mm/s.", "By Löwdin's projections in the DFT code, Ir's d orbitals hold 8.01 electrons, and dxy + dx²−y² − (dxz + dyz)/2 − dz² is −0.14, with z along the axis of Vzz. These counts move charge from anions to cations, so they compare only between sites with like neighbours, and to about 0.03 electron. A positive imbalance makes Vzz more positive, but uneven p orbitals, which aren't counted, often outweigh it.", "The isomer shift is against Ir metal, from the density at the nucleus by a straight line that is fitted to the measured shifts of 7 sites. So few sites make the known error itself unsure, and five of them are complex ions, which we calculated in salts of our own choice."]}, "run_times": {"this_property": ["r²SCAN single point with electric field gradients (11 atoms, 896 k-points): 2.7 min on 4 vCPUs (Intel Xeon).", "r²SCAN single point with electric field gradients on a coarser k-mesh as a check (11 atoms, 432 k-points): 53 s on 4 vCPUs (Intel Xeon).", "r²SCAN single point (11 atoms, 432 k-points): 17 s on 16 vCPUs (AMD EPYC).", "Together these used 19 vCPU-minutes."]}}